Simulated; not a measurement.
{"material": "amorphous SiO₂/largely crystalline HfO₂ with an oxide layer of 50% Ag and 50% Ge", "family": "dipole layers between amorphous silica and largely crystalline hafnia", "design": {"dopant": "Ag", "codopant": "Ge", "share": 50}, "added_cations_1e14_per_cm2": {"Ag": 3.63, "Ge": 3.63}, "method": "Learned potentials made this structure. NEP89 quenched the two films, and PET-MAD relaxed them, and then, with every mass set to 25 u, melted the middle of the stack at 5000 K, held it at 3200 K for 4.5 ps, cooled it to 1400 K in 9 ps and then to 100 K, and relaxed it. r²SCAN at 500 eV (PAW, Γ point, dipole correction) then relaxed it for up to 12 steps, towards 0.12 eV/Å. Atoms tagged 0 stayed where the potentials put them, and those tagged 2 moved as one body. The undoped stacks' and crystalline oxides' values were calculated beforehand in the DFT code, with the same PAW files. A threshold shift is the vacuum step of a blank, which is the same stack with a layer of HfO₂, less this stack's.", "check_against_measurements": "This method missed its check: for six elements, differences between mean shifts were 0.32 V off, where 0.25 was allowed and predicting no change gives 0.44. That supports a large change's direction, and not its size. The other quantities are unchecked. No measured shift was compared for Ag. No measured shift was compared for Ge.", "limits": "There is no silicon channel, gate metal or fixed charge, and the layer was put at the interface by hand. The potentials have no explicit long-range electrostatics. PET-MAD's energies favour large dipoles more than r²SCAN's do, so it probably exaggerates differences between layers. The slab's free faces can set its gap. The melt's height is fixed by an assumed volume for each oxide, which the added thickness mostly repeats.", "note": "This is one small glass. Its step scatters from glass to glass by 0.6 to 1.2 V, depending on the layer, so only the mean of many is a prediction. A state's shares are as the DFT code divides it among the atoms, and another division would give other shares.", "zero_of_the_shifts": "The blank only adds HfO₂ to HfO₂, which should shift nothing, yet its vacuum step lies 0.26 ± 0.05 V from that of the stack with no layer, for an unknown cause. So the zero of these shifts is unsure by about that much, and those from the blank were mostly more negative than the measured ones.", "threshold_shift_of_all_cells_V": {"mean": -0.768, "standard_error": 0.079, "cells": 123, "mean_from_the_stack_with_no_layer": -0.512}, "r2SCAN": {"vacuum_step_hafnia_less_silica_eV": -0.472, "slab_gap_eV": 3.028, "highest_filled_state_shares": {"O": 0.82, "Si": 0.0, "Hf": 0.04, "Ag": 0.13, "Ge": 0.0}, "lowest_empty_state_shares": {"O": 0.51, "Si": 0.03, "Hf": 0.11, "Ag": 0.29, "Ge": 0.06}, "threshold_shift_V": -0.444, "largest_force_left_eV_per_angstrom": 0.063, "dopants": {"Ag": {"effective_coordination_number": 3.13, "oxygen_bond_angstrom": 2.298, "share_of_its_oxygens_on_Si": 0.31, "share_of_its_oxygens_on_Hf": 0.77}, "Ge": {"effective_coordination_number": 3.95, "oxygen_bond_angstrom": 1.753, "share_of_its_oxygens_on_Si": 0.38, "share_of_its_oxygens_on_Hf": 0.62}}, "Si_O_Si_bridges": 44, "oxygens_on_one_Si": 8, "O_O_bonds": 0}, "structure_from_the_learned_potentials": {"cell_angstrom": [10.5, 10.5, 29.0], "elements": "O O O O O O O O O O Si O O Si O Si O Si Si Si O O Si O Si Si O O O O O O O O O Si Si Si Si O O O O Si Si Si Si O O O O O O Si O Si Si Si O Si Si O O O Si O O O O O O O O O Hf O O Hf O O O O Hf Hf O Hf Hf O O O O O O O Hf Hf Hf O O O Hf O O O O Hf O O O O O Hf Hf O O O O Hf O O O Hf Hf O O Hf Hf O O O Hf O Hf O O Hf Hf O Hf O Hf O O O O O Ag O O Ge O Ag Ge O O O Ge Ag O Ag Ge O", "tags": "111111010110011001101100110001111110100000001100101011010100010101000000212212122222111121121111122112211112221212222211212122112222211111212211111111111111111111", "positions_angstrom": [[1.645, 7.041, 11.21], [3.208, 6.881, 13.269], [8.63, 9.762, 10.427], [0.515, 0.57, 10.561], [9.778, 5.694, 11.242], [0.98, 5.301, 13.054], [4.453, 9.65, 6.865], [9.459, 3.793, 13.429], [8.537, 1.467, 6.416], [8.179, 7.262, 9.975], [3.079, 7.549, 11.82], [7.376, 3.233, 5.103], [0.946, 4.693, 7.105], [2.849, 0.215, 12.339], [5.77, 0.409, 10.821], [6.876, 3.673, 9.027], [5.668, 2.308, 6.628], [5.631, 1.1, 12.308], [1.347, 2.017, 10.473], [7.638, 4.477, 6.144], [7.596, 4.649, 10.119], [7.022, 2.114, 9.446], [7.037, 1.801, 5.889], [3.736, 7.984, 8.924], [0.576, 3.723, 13.046], [9.999, 10.183, 9.646], [4.227, 7.091, 6.517], [0.634, 2.072, 6.697], [2.06, 8.692, 6.998], [8.518, 9.357, 14.455], [2.702, 1.396, 11.17], [4.343, 6.854, 11.013], [5.665, 2.693, 12.242], [0.677, 3.051, 11.555], [6.847, 0.446, 13.2], [10.15, 5.696, 7.129], [8.731, 8.017, 13.506], [1.544, 3.213, 7.434], [5.978, 0.838, 9.276], [6.539, 0.26, 5.512], [0.088, 8.867, 8.831], [5.784, 6.479, 8.494], [7.687, 3.846, 7.642], [4.573, 2.698, 7.754], [7.614, 8.527, 10.748], [5.053, 7.404, 9.662], [0.469, 8.68, 7.249], [9.09, 5.178, 6.004], [6.1, 8.532, 10.169], [5.279, 3.87, 8.669], [7.628, 8.223, 12.331], [10.352, 9.984, 6.473], [1.691, 0.31, 13.497], [7.249, 10.426, 14.675], [9.738, 0.863, 8.603], [0.418, 6.486, 12.094], [5.798, 6.813, 6.887], [8.766, 5.8, 10.002], [4.536, 1.378, 8.71], [9.944, 0.983, 7.003], [3.575, 8.362, 7.335], [4.967, 5.982, 15.193], [6.461, 5.6, 6.058], [1.504, 2.956, 14.125], [6.073, 9.755, 6.728], [4.279, 0.555, 13.028], [9.519, 5.755, 8.622], [6.605, 8.215, 6.576], [3.15, 3.108, 7.094], [6.627, 10.364, 8.144], [1.504, 2.949, 9.022], [10.481, 7.232, 6.732], [4.801, 1.297, 22.079], [2.807, 5.296, 20.282], [1.299, 8.018, 23.469], [1.296, 9.272, 21.886], [5.606, 3.231, 16.878], [6.547, 5.433, 22.368], [2.209, 6.427, 15.969], [1.301, 6.546, 22.081], [6.547, 4.059, 23.839], [8.295, 9.274, 21.886], [10.048, 5.435, 22.369], [4.8, 2.766, 23.47], [6.996, 5.363, 20.313], [1.377, 3.803, 19.79], [8.392, 6.554, 19.369], [9.832, 5.199, 20.127], [8.298, 6.549, 22.079], [10.3, 2.687, 19.233], [3.52, 8.698, 15.213], [1.302, 4.02, 21.889], [9.214, 6.938, 17.497], [6.385, 2.717, 19.973], [3.038, 6.445, 18.725], [1.072, 8.966, 19.707], [10.165, 1.032, 17.985], [3.05, 1.619, 23.896], [3.048, 4.06, 23.847], [9.67, 8.103, 19.882], [4.322, 10.025, 16.355], [10.044, 1.62, 23.896], [3.05, 6.87, 23.897], [6.369, 0.008, 20.24], [10.009, 0.096, 20.25], [8.074, 3.654, 19.689], [1.317, 7.514, 18.31], [6.548, 9.31, 23.844], [8.299, 1.302, 22.07], [4.798, 6.548, 22.077], [3.02, 2.692, 19.452], [10.046, 0.184, 22.37], [4.734, 1.709, 19.761], [6.547, 6.868, 23.896], [10.048, 6.87, 23.895], [4.804, 9.273, 21.884], [4.796, 4.021, 21.888], [3.048, 0.184, 22.369], [10.157, 4.841, 15.766], [7.712, 4.941, 18.063], [1.297, 1.297, 22.086], [4.889, 8.963, 19.799], [4.8, 8.018, 23.468], [5.404, 0.898, 17.831], [3.049, 9.311, 23.838], [8.298, 2.768, 23.465], [8.248, 9.634, 19.756], [6.899, 8.061, 19.448], [8.298, 4.026, 21.883], [6.553, 1.617, 23.893], [8.298, 8.018, 23.47], [10.047, 4.061, 23.84], [6.551, 0.181, 22.368], [7.462, 1.253, 15.602], [0.297, 1.323, 16.078], [0.481, 6.163, 16.971], [6.138, 5.113, 16.788], [8.15, 2.248, 18.035], [1.298, 2.77, 23.473], [3.58, 0.07, 20.17], [3.049, 5.432, 22.373], [10.043, 9.311, 23.841], [3.1, 1.134, 15.839], [6.121, 9.601, 15.508], [3.118, 7.972, 20.059], [7.281, 4.42, 15.177], [3.19, 3.059, 17.122], [8.465, 6.661, 14.347], [1.575, 4.873, 18.073], [8.828, 4.93, 14.705], [8.693, 10.17, 17.909], [7.772, 3.135, 12.253], [1.598, 1.366, 14.929], [1.21, 10.341, 18.341], [4.34, 8.842, 17.894], [2.991, 9.182, 11.78], [6.742, 1.874, 17.099], [7.655, 8.244, 16.705], [4.77, 5.93, 17.966], [5.261, 4.381, 13.586], [3.526, 6.978, 14.98], [10.217, 7.766, 12.854]]}, "structure_after_r2SCAN": {"cell_angstrom": [10.5, 10.5, 29.0], "elements": "O O O O O O O O O O Si O O Si O Si O Si Si Si O O Si O Si Si O O O O O O O O O Si Si Si Si O O O O Si Si Si Si O O O O O O Si O Si Si Si O Si Si O O O Si O O O O O O O O O Hf O O Hf O O O O Hf Hf O Hf Hf O O O O O O O Hf Hf Hf O O O Hf O O O O Hf O O O O O Hf Hf O O O O Hf O O O Hf Hf O O Hf Hf O O O Hf O Hf O O Hf Hf O Hf O Hf O O O O O Ag O O Ge O Ag Ge O O O Ge Ag O Ag Ge O", "tags": "111111010110011001101100110001111110100000001100101011010100010101000000212212122222111121121111122112211112221212222211212122112222211111212211111111111111111111", "positions_angstrom": [[1.723, 6.915, 11.1], [3.247, 6.81, 13.201], [8.637, 9.741, 10.437], [0.522, 0.556, 10.556], [9.807, 5.64, 11.218], [1.048, 5.256, 13.014], [4.453, 9.65, 6.865], [9.593, 3.695, 13.385], [8.537, 1.467, 6.416], [8.195, 7.242, 9.956], [3.126, 7.458, 11.751], [7.376, 3.233, 5.103], [0.946, 4.693, 7.105], [2.925, 0.118, 12.254], [5.798, 0.358, 10.791], [6.876, 3.673, 9.027], [5.668, 2.308, 6.628], [5.702, 1.012, 12.287], [1.408, 1.969, 10.446], [7.638, 4.477, 6.144], [7.597, 4.638, 10.122], [7.017, 2.113, 9.432], [7.037, 1.801, 5.889], [3.736, 7.984, 8.924], [0.711, 3.661, 13.021], [9.997, 10.179, 9.65], [4.227, 7.091, 6.517], [0.634, 2.072, 6.697], [2.06, 8.692, 6.998], [8.722, 9.323, 14.344], [2.768, 1.291, 11.078], [4.389, 6.756, 10.964], [5.743, 2.606, 12.235], [0.805, 3.016, 11.53], [6.937, 0.334, 13.119], [10.15, 5.696, 7.129], [8.896, 7.96, 13.437], [1.544, 3.213, 7.434], [5.978, 0.838, 9.276], [6.539, 0.26, 5.512], [0.088, 8.867, 8.831], [5.784, 6.479, 8.494], [7.687, 3.846, 7.642], [4.573, 2.698, 7.754], [7.637, 8.488, 10.761], [5.064, 7.396, 9.653], [0.469, 8.68, 7.249], [9.09, 5.178, 6.004], [6.116, 8.5, 10.199], [5.279, 3.87, 8.669], [7.708, 8.112, 12.331], [10.352, 9.984, 6.473], [1.773, 0.224, 13.408], [7.424, 10.34, 14.582], [9.738, 0.863, 8.603], [0.498, 6.415, 12.015], [5.798, 6.813, 6.887], [8.772, 5.778, 10.004], [4.536, 1.378, 8.71], [9.944, 0.983, 7.003], [3.575, 8.362, 7.335], [5.115, 5.873, 15.094], [6.461, 5.6, 6.058], [1.678, 2.889, 14.058], [6.073, 9.755, 6.728], [4.342, 0.46, 12.97], [9.519, 5.755, 8.622], [6.605, 8.215, 6.576], [3.15, 3.108, 7.094], [6.627, 10.364, 8.144], [1.504, 2.949, 9.022], [10.481, 7.232, 6.732], [5.099, 1.093, 21.94], [3.091, 5.091, 20.15], [1.596, 7.814, 23.33], [1.594, 9.068, 21.747], [5.857, 3.127, 16.777], [6.845, 5.23, 22.23], [2.393, 6.344, 15.86], [1.599, 6.343, 21.942], [6.845, 3.855, 23.7], [8.592, 9.07, 21.747], [10.346, 5.231, 22.23], [5.098, 2.563, 23.332], [7.29, 5.174, 20.179], [1.67, 3.608, 19.659], [8.665, 6.387, 19.248], [10.121, 5.022, 19.976], [8.596, 6.346, 21.94], [10.576, 2.508, 19.116], [3.748, 8.615, 15.104], [1.599, 3.817, 21.75], [9.456, 6.798, 17.366], [6.696, 2.521, 19.837], [3.287, 6.274, 18.623], [1.351, 8.804, 19.572], [10.418, 0.857, 17.883], [3.348, 1.415, 23.758], [3.346, 3.856, 23.708], [9.945, 7.938, 19.747], [4.527, 9.939, 16.265], [10.341, 1.416, 23.757], [3.348, 6.666, 23.758], [6.645, -0.174, 20.104], [10.289, -0.079, 20.099], [8.374, 3.48, 19.545], [1.563, 7.325, 18.231], [6.846, 9.106, 23.705], [8.596, 1.098, 21.931], [5.096, 6.345, 21.938], [3.299, 2.503, 19.31], [10.344, -0.02, 22.231], [5.02, 1.547, 19.673], [6.845, 6.664, 23.757], [10.346, 6.666, 23.756], [5.102, 9.069, 21.745], [5.093, 3.818, 21.749], [3.346, -0.02, 22.23], [10.362, 4.667, 15.7], [7.962, 4.79, 17.919], [1.595, 1.093, 21.947], [5.168, 8.77, 19.665], [5.098, 7.814, 23.33], [5.648, 0.78, 17.712], [3.346, 9.107, 23.699], [8.596, 2.564, 23.326], [8.518, 9.464, 19.625], [7.176, 7.892, 19.309], [8.596, 3.822, 21.744], [6.851, 1.413, 23.754], [8.595, 7.815, 23.331], [10.344, 3.858, 23.701], [6.848, -0.022, 22.229], [7.648, 1.186, 15.464], [0.488, 1.198, 15.975], [0.726, 5.999, 16.882], [6.372, 5.008, 16.7], [8.424, 2.11, 17.889], [1.596, 2.566, 23.334], [3.864, -0.109, 20.047], [3.347, 5.228, 22.234], [10.341, 9.108, 23.702], [3.296, 1.046, 15.717], [6.334, 9.494, 15.434], [3.405, 7.784, 19.945], [7.443, 4.402, 15.03], [3.427, 3.021, 16.955], [8.745, 6.608, 14.311], [1.855, 4.69, 17.933], [9.03, 4.861, 14.662], [8.926, 10.021, 17.778], [7.822, 3.082, 12.356], [1.782, 1.278, 14.836], [1.472, 10.154, 18.177], [4.574, 8.739, 17.772], [3.049, 9.089, 11.686], [6.98, 1.759, 17.0], [7.875, 8.113, 16.612], [5.048, 5.875, 17.88], [5.298, 4.258, 13.572], [3.704, 6.9, 14.877], [10.348, 7.756, 12.708]]}, "run_times": ["melt and quench of 2 cells with the learned potential PET-MAD, 64 runs (162 atoms): 2,078 to 6,622 s each on 4 vCPUs (AMD EPYC, Intel Xeon).", "r²SCAN relaxation, 127 runs (162 atoms): 109 to 910 s each on 16 vCPUs (AMD EPYC, Intel Xeon).", "HSE06 single point, 3 runs (162 atoms): 580 to 706 s each on 16 vCPUs (AMD EPYC)."]}